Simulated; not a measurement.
{"material": "amorphous Lu₀.₆Ga₀.₄O₁.₀₉N₀.₂₇ on SiGe", "family": "amorphous insulators on silicon, germanium and other cubic channels", "design": {"channel": "SiGe", "host": "Lu", "guest": "Ga", "share": 0.4, "nitrogen": 0.2}, "what": "one periodic stack of amorphous Lu₀.₆Ga₀.₄O₁.₀₉N₀.₂₇ and SiGe(001), with two interfaces", "formula": "Ga22Lu33Ge44N19O70Si44", "method": "A stack is periodic, with two abrupt interfaces on SiGe(001), and has no native oxide, interlayer, hydrogen or fixed charge. The insulator has just enough extra anions to take the electrons of the faces' cut bonds. The channel is an unstrained, ordered cell of eight atoms, and not a random alloy. The insulator was melted and quenched between the faces by the learned potential PET-MAD, with every mass set to 25 u, under restraints that keep the channel whole, its back bonds free of anions, the anions apart and the film unpolarised. Then r²SCAN relaxed it for up to about eight steps at one k-point, with the channel's inner planes held, and lined up the two sides by the potentials at their atoms. The insulator's edges are medians over 6 cells of the glass alone, which PET-MAD quenched and r²SCAN relaxed. They are from PBE0 with 1/ε∞ of exact exchange, in one snapshot of PET-MAD's zero-point and 300 K vibrations. The channel's edges are HSE06's at r²SCAN's lattice, with the valence edge raised as spin–orbit coupling raises r²SCAN's. The code is our DFT code, but for the channel's lattice and spin–orbit shift and the glass's ε∞, which are VASP's.", "check_against_measurements": {"summary": "This method failed its check, against internal photoemission from one group on 12 channels and photoemission from seven groups on silicon. Between channels, a change in the insulator's conduction edge over the channel's valence edge was 0.68 eV off (root mean square), where 0.5 was allowed and predicting no change gives 0.70. A change of insulator was 0.69 eV off for electrons, against 0.64, and 0.87 for holes, against 0.92. Without silica, both were about twice as far off as predicting no change. Against internal photoemission, the conduction edges of insulators other than silica lay 0.5 eV too low on silicon, on average, and 0.5 eV too high on germanium. Barriers for holes were 0.7 eV too high on average, and Al₂O₃'s and HfO₂'s on silicon 0.9 to 2.3 eV too high. Nine of the alloy channels weren't compared, SiGe among them. The channel's gap, which the barrier for electrons subtracts, is unchecked, as are the density, the permittivity and the bonds.", "properties": {}}, "caveats": ["The potential feels no long-range field, and it sets where the ions near the interface end up, and so the interface's dipole. Melting eight pairs again in r²SCAN moved their mean barriers by up to 0.7 eV, and the standard errors leave that out.", "A stack has a gap if r²SCAN gives it over 0.3 eV at its one k-point. The others are averaged in, and the mean is unsound if they are the majority.", "By our own rule, a cell is partly crystallised if its cations' strongest Bragg peak is over half a perfect crystal's. Glassy ones have 0.15 to 0.4 of it, and some lie between.", "The hybrid's gaps of these glasses can miss those of real films by about 2 eV either way. Silica's is 9.9 eV against a measured 8.9 (Afanas'ev and Stesmans, 2000)."], "this_stack": {"electron_barrier_ev": 2.074, "hole_barrier_ev": 1.141, "r2scan_gap_at_one_k_point_ev": 0.048}, "mean_of_all_stacks": {"electron_barrier_ev": 1.302, "hole_barrier_ev": 1.909, "percent_with_a_gap": 50.0}, "partly_crystallised": false, "strongest_bragg_peak_of_the_cations": 0.278, "mean_atom_of_the_channel_faces": {"bonds_to_insulator_anions": 1.875, "bonds_to_insulator_cations": 0.062, "bonds_along_the_face": 0.0, "share_with_under_four_bonds": 0.062}, "largest_force_left_ev_angstrom": 0.255, "quench_ps": 14.4, "structure_from_learned_potential": {"lattice_angstrom": [[11.106, 0.0, 0.0], [0.0, 11.106, 0.0], [0.0, 0.0, 31.728]], "sites_fractional": [["Si", 0.0105, 0.9962, 0.4369], ["Ge", 0.2107, 0.2186, 0.441], ["Si", 0.0298, 0.535, 0.4415], ["Ge", 0.2505, 0.7559, 0.445], ["Si", 0.5076, 0.0079, 0.4449], ["Ge", 0.7224, 0.2171, 0.4302], ["Si", 0.516, 0.5076, 0.4357], ["Ge", 0.7154, 0.7142, 0.4422], ["Si", 0.1164, 0.3774, 0.3978], ["Ge", 0.3728, 0.1189, 0.3983], ["Si", 0.1246, 0.8659, 0.3936], ["Ge", 0.3774, 0.6312, 0.3961], ["Si", 0.6152, 0.3707, 0.3902], ["Ge", 0.8804, 0.112, 0.3925], ["Si", 0.6095, 0.8665, 0.3983], ["Ge", 0.8792, 0.6279, 0.3964], ["Si", 0.9996, 0.2509, 0.3513], ["Ge", 0.246, 0.9974, 0.3513], ["Si", 0.0002, 0.7488, 0.3501], ["Ge", 0.2486, 0.4992, 0.3528], ["Si", 0.4942, 0.2434, 0.3502], ["Ge", 0.7412, 0.9912, 0.3517], ["Si", 0.4988, 0.7483, 0.3502], ["Ge", 0.7496, 0.4992, 0.3509], ["Si", 0.1223, 0.125, 0.3063], ["Ge", 0.3778, 0.375, 0.3063], ["Si", 0.1223, 0.625, 0.3063], ["Ge", 0.3778, 0.875, 0.3063], ["Si", 0.6223, 0.125, 0.3063], ["Ge", 0.8778, 0.375, 0.3063], ["Si", 0.6223, 0.625, 0.3063], ["Ge", 0.8778, 0.875, 0.3063], ["Si", 0.0027, 0.0, 0.2625], ["Ge", 0.2472, 0.25, 0.2625], ["Si", 0.0027, 0.5, 0.2625], ["Ge", 0.2472, 0.75, 0.2625], ["Si", 0.5027, 0.0, 0.2625], ["Ge", 0.7472, 0.25, 0.2625], ["Si", 0.5027, 0.5, 0.2625], ["Ge", 0.7472, 0.75, 0.2625], ["Si", 0.1223, 0.375, 0.2188], ["Ge", 0.3778, 0.125, 0.2188], ["Si", 0.1223, 0.875, 0.2188], ["Ge", 0.3778, 0.625, 0.2188], ["Si", 0.6223, 0.375, 0.2188], ["Ge", 0.8778, 0.125, 0.2188], ["Si", 0.6223, 0.875, 0.2188], ["Ge", 0.8778, 0.625, 0.2188], ["Si", 0.0027, 0.25, 0.175], ["Ge", 0.2472, 0.0, 0.175], ["Si", 0.0027, 0.75, 0.175], ["Ge", 0.2472, 0.5, 0.175], ["Si", 0.5027, 0.25, 0.175], ["Ge", 0.7472, 0.0, 0.175], ["Si", 0.5027, 0.75, 0.175], ["Ge", 0.7472, 0.5, 0.175], ["Si", 0.1223, 0.125, 0.1313], ["Ge", 0.3778, 0.375, 0.1313], ["Si", 0.1223, 0.625, 0.1313], ["Ge", 0.3778, 0.875, 0.1313], ["Si", 0.6223, 0.125, 0.1313], ["Ge", 0.8778, 0.375, 0.1313], ["Si", 0.6223, 0.625, 0.1313], ["Ge", 0.8778, 0.875, 0.1313], ["Si", 0.0024, 0.0002, 0.0874], ["Ge", 0.2543, 0.2493, 0.0876], ["Si", 0.9989, 0.5008, 0.0858], ["Ge", 0.2498, 0.749, 0.0862], ["Si", 0.4951, 0.0059, 0.0879], ["Ge", 0.7544, 0.2477, 0.0854], ["Si", 0.5003, 0.5013, 0.0859], ["Ge", 0.7471, 0.7502, 0.0868], ["Si", 0.1223, 0.3669, 0.0456], ["Ge", 0.3855, 0.1342, 0.0398], ["Si", 0.1279, 0.8825, 0.0445], ["Ge", 0.3762, 0.6255, 0.0395], ["Si", 0.6251, 0.3753, 0.0434], ["Ge", 0.8907, 0.1232, 0.0397], ["Si", 0.6093, 0.8746, 0.047], ["Ge", 0.8862, 0.6404, 0.04], ["Si", 0.0535, 0.2135, 0.9962], ["Ge", 0.2448, 0.0131, 0.9998], ["Si", 0.0328, 0.7515, 0.9957], ["Ge", 0.2123, 0.5191, 0.0005], ["Si", 0.5395, 0.2353, 0.9945], ["Ge", 0.7297, 0.006, 0.0055], ["Si", 0.5206, 0.7379, 0.9966], ["Ge", 0.7308, 0.5269, 0.0013], ["O", 0.238, 0.7552, 0.7957], ["O", 0.4378, 0.0423, 0.918], ["Lu", 0.2379, 0.5399, 0.7001], ["O", 0.1278, 0.3773, 0.8378], ["O", 0.7485, 0.7593, 0.496], ["O", 0.7598, 0.9832, 0.5483], ["Ga", 0.8647, 0.108, 0.5742], ["Ga", 0.4221, 0.3931, 0.6614], ["Lu", 0.6449, 0.9202, 0.7193], ["O", 0.6139, 0.6302, 0.9848], ["N", 0.4298, 0.5366, 0.7838], ["O", 0.2878, 0.605, 0.6193], ["O", 0.1056, 0.0977, 0.4541], ["Lu", 0.934, 0.9682, 0.6869], ["Lu", 0.7912, 0.4742, 0.7836], ["O", 0.5074, 0.3055, 0.951], ["Lu", 0.7795, 0.4491, 0.491], ["Ga", 0.821, 0.8492, 0.9183], ["O", 0.2591, 0.4424, 0.9533], ["Ga", 0.5397, 0.7541, 0.8897], ["N", 0.8997, 0.9511, 0.8801], ["N", 0.5924, 0.378, 0.8185], ["Ga", 0.5526, 0.5476, 0.8283], ["O", 0.2551, 0.6145, 0.8744], ["N", 0.1224, 0.6392, 0.9787], ["Lu", 0.6205, 0.6544, 0.541], ["N", 0.8641, 0.3201, 0.6712], ["O", 0.9527, 0.5777, 0.8097], ["Lu", 0.4044, 0.1293, 0.6263], ["O", 0.517, 0.0282, 0.5785], ["Lu", 0.8856, 0.7095, 0.6168], ["O", 0.9738, 0.0558, 0.7829], ["O", 0.6917, 0.6292, 0.8094], ["O", 0.6403, 0.1318, 0.9851], ["Lu", 0.6528, 0.2199, 0.6876], ["O", 0.7769, 0.8498, 0.6699], ["Ga", 0.8444, 0.1026, 0.8739], ["O", 0.7632, 0.267, 0.4809], ["Ga", 0.9815, 0.4598, 0.8475], ["N", 0.1414, 0.1144, 0.9687], ["Lu", 0.0833, 0.9236, 0.5835], ["N", 0.0497, 0.1547, 0.6964], ["Lu", 0.38, 0.9023, 0.5514], ["O", 0.9628, 0.4992, 0.4858], ["Ga", 0.1614, 0.8023, 0.6828], ["N", 0.4487, 0.8068, 0.8425], ["Lu", 0.3643, 0.3792, 0.523], ["N", 0.9289, 0.0475, 0.6249], ["N", 0.0376, 0.2949, 0.5954], ["Lu", 0.0824, 0.6694, 0.9086], ["Ga", 0.9894, 0.2019, 0.6428], ["O", 0.2324, 0.2582, 0.4944], ["O", 0.7538, 0.8958, 0.9676], ["N", 0.4712, 0.5464, 0.6772], ["O", 0.9338, 0.9185, 0.4698], ["O", 0.4668, 0.9353, 0.7585], ["Lu", 0.8717, 0.4013, 0.5975], ["N", 0.7868, 0.0913, 0.7229], ["Lu", 0.3945, 0.1167, 0.7556], ["Ga", 0.9107, 0.4813, 0.6843], ["Ga", 0.4074, 0.6912, 0.6525], ["O", 0.9216, 0.8089, 0.7845], ["Ga", 0.9115, 0.2264, 0.7233], ["O", 0.4748, 0.7886, 0.9501], ["O", 0.2091, 0.7853, 0.5552], ["O", 0.483, 0.1003, 0.8231], ["Ga", 0.5265, 0.9418, 0.8165], ["O", 0.5166, 0.2698, 0.5339], ["Lu", 0.4872, 0.1816, 0.8842], ["Lu", 0.6265, 0.1207, 0.5284], ["Lu", 0.1761, 0.4336, 0.6068], ["O", 0.7156, 0.7481, 0.5883], ["Ga", 0.8082, 0.0497, 0.78], ["Ga", 0.7122, 0.2959, 0.8442], ["Lu", 0.1546, 0.3271, 0.9076], ["O", 0.4636, 0.9789, 0.4921], ["O", 0.0922, 0.8088, 0.8595], ["N", 0.5663, 0.5808, 0.8888], ["Ga", 0.7403, 0.5588, 0.8945], ["O", 0.4819, 0.5117, 0.5621], ["O", 0.2304, 0.5213, 0.5425], ["Lu", 0.4119, 0.7427, 0.7589], ["O", 0.8525, 0.6856, 0.8949], ["Ga", 0.5234, 0.3951, 0.764], ["Lu", 0.7959, 0.7789, 0.8307], ["Lu", 0.0798, 0.204, 0.8055], ["Lu", 0.1516, 0.1854, 0.5516], ["O", 0.3275, 0.1076, 0.6885], ["Ga", 0.3478, 0.6273, 0.5649], ["O", 0.1254, 0.6367, 0.4596], ["N", 0.5264, 0.2835, 0.6386], ["O", 0.7159, 0.2084, 0.8973], ["O", 0.0045, 0.0613, 0.5433], ["Lu", 0.862, 0.3315, 0.9212], ["O", 0.9816, 0.2104, 0.8824], ["O", 0.2289, 0.2119, 0.7624], ["N", 0.303, 0.7375, 0.6978], ["O", 0.3473, 0.323, 0.884], ["O", 0.0659, 0.8509, 0.7256], ["N", 0.6353, 0.5757, 0.4628], ["Lu", 0.6586, 0.5911, 0.6945], ["O", 0.9976, 0.5576, 0.5857], ["O", 0.9928, 0.8158, 0.9511], ["Ga", 0.2055, 0.2191, 0.7017], ["O", 0.2931, 0.294, 0.5817], ["O", 0.4681, 0.8123, 0.6188], ["Lu", 0.0065, 0.6621, 0.7518], ["O", 0.0286, 0.4803, 0.9036], ["O", 0.6208, 0.1032, 0.4542], ["O", 0.6757, 0.8421, 0.8838], ["N", 0.2549, 0.3624, 0.6714], ["O", 0.8485, 0.5761, 0.7283], ["O", 0.5811, 0.7424, 0.7224], ["O", 0.1551, 0.051, 0.8401], ["O", 0.8005, 0.5511, 0.6437], ["O", 0.0494, 0.8261, 0.6416], ["Lu", 0.2498, 0.5248, 0.8136], ["O", 0.4464, 0.731, 0.5347], ["Lu", 0.6388, 0.9103, 0.6159], ["Ga", 0.8532, 0.8764, 0.5184], ["O", 0.5086, 0.2519, 0.7344], ["O", 0.6923, 0.926, 0.7933], ["Lu", 0.4232, 0.4563, 0.9204], ["O", 0.157, 0.5394, 0.7578], ["N", 0.7546, 0.238, 0.5736], ["O", 0.9557, 0.7929, 0.5544], ["O", 0.0538, 0.5701, 0.6801], ["O", 0.7779, 0.1557, 0.823], ["O", 0.9232, 0.3198, 0.7718], ["Lu", 0.093, 0.9777, 0.8974], ["Ga", 0.362, 0.922, 0.9442], ["N", 0.816, 0.4264, 0.861], ["O", 0.7374, 0.4902, 0.5522], ["O", 0.2489, 0.0354, 0.5814], ["O", 0.4253, 0.43, 0.4633], ["Ga", 0.2779, 0.7791, 0.8548], ["O", 0.2481, 0.8531, 0.9102], ["O", 0.009, 0.3119, 0.962], ["Lu", 0.5993, 0.3621, 0.5813], ["Lu", 0.0834, 0.9009, 0.7984], ["Lu", 0.0834, 0.6473, 0.5333], ["O", 0.6623, 0.4309, 0.7315], ["O", 0.7638, 0.4773, 0.9489], ["O", 0.582, 0.0386, 0.6682]]}, "structure_after_r2scan": {"lattice_angstrom": [[11.106, 0.0, 0.0], [0.0, 11.106, 0.0], [0.0, 0.0, 31.728]], "sites_fractional": [["Si", 0.0172, 0.0007, 0.4368], ["Ge", 0.2175, 0.2253, 0.4419], ["Si", 0.0084, 0.5256, 0.4429], ["Ge", 0.2375, 0.7411, 0.4484], ["Si", 0.503, 0.0117, 0.4436], ["Ge", 0.7278, 0.2094, 0.4308], ["Si", 0.5215, 0.5098, 0.4358], ["Ge", 0.7178, 0.7121, 0.4429], ["Si", 0.1136, 0.3777, 0.3992], ["Ge", 0.3727, 0.1239, 0.3972], ["Si", 0.128, 0.8638, 0.3931], ["Ge", 0.3717, 0.6311, 0.3947], ["Si", 0.6227, 0.3696, 0.3906], ["Ge", 0.8812, 0.1079, 0.3899], ["Si", 0.6083, 0.8646, 0.3995], ["Ge", 0.8769, 0.6294, 0.3955], ["Si", 0.0005, 0.2509, 0.3515], ["Ge", 0.247, 0.9978, 0.3514], ["Si", 0.0004, 0.75, 0.3503], ["Ge", 0.2453, 0.4963, 0.353], ["Si", 0.4966, 0.2459, 0.3506], ["Ge", 0.7377, 0.987, 0.3515], ["Si", 0.498, 0.7479, 0.3507], ["Ge", 0.7508, 0.4999, 0.3508], ["Si", 0.1223, 0.125, 0.3063], ["Ge", 0.3778, 0.375, 0.3063], ["Si", 0.1223, 0.625, 0.3063], ["Ge", 0.3778, 0.875, 0.3063], ["Si", 0.6223, 0.125, 0.3063], ["Ge", 0.8778, 0.375, 0.3063], ["Si", 0.6223, 0.625, 0.3063], ["Ge", 0.8778, 0.875, 0.3063], ["Si", 0.0027, 0.0, 0.2625], ["Ge", 0.2472, 0.25, 0.2625], ["Si", 0.0027, 0.5, 0.2625], ["Ge", 0.2472, 0.75, 0.2625], ["Si", 0.5027, 0.0, 0.2625], ["Ge", 0.7472, 0.25, 0.2625], ["Si", 0.5027, 0.5, 0.2625], ["Ge", 0.7472, 0.75, 0.2625], ["Si", 0.1223, 0.375, 0.2188], ["Ge", 0.3778, 0.125, 0.2188], ["Si", 0.1223, 0.875, 0.2188], ["Ge", 0.3778, 0.625, 0.2188], ["Si", 0.6223, 0.375, 0.2188], ["Ge", 0.8778, 0.125, 0.2188], ["Si", 0.6223, 0.875, 0.2188], ["Ge", 0.8778, 0.625, 0.2188], ["Si", 0.0027, 0.25, 0.175], ["Ge", 0.2472, 0.0, 0.175], ["Si", 0.0027, 0.75, 0.175], ["Ge", 0.2472, 0.5, 0.175], ["Si", 0.5027, 0.25, 0.175], ["Ge", 0.7472, 0.0, 0.175], ["Si", 0.5027, 0.75, 0.175], ["Ge", 0.7472, 0.5, 0.175], ["Si", 0.1223, 0.125, 0.1313], ["Ge", 0.3778, 0.375, 0.1313], ["Si", 0.1223, 0.625, 0.1313], ["Ge", 0.3778, 0.875, 0.1313], ["Si", 0.6223, 0.125, 0.1313], ["Ge", 0.8778, 0.375, 0.1313], ["Si", 0.6223, 0.625, 0.1313], ["Ge", 0.8778, 0.875, 0.1313], ["Si", 0.0021, 0.9999, 0.0882], ["Ge", 0.2559, 0.2487, 0.087], ["Si", 0.9966, 0.5057, 0.0866], ["Ge", 0.2487, 0.7506, 0.0858], ["Si", 0.4952, 0.0066, 0.0874], ["Ge", 0.7511, 0.2507, 0.0864], ["Si", 0.4982, 0.5027, 0.0869], ["Ge", 0.7467, 0.754, 0.0858], ["Si", 0.1222, 0.3733, 0.0486], ["Ge", 0.3905, 0.1368, 0.0382], ["Si", 0.1298, 0.8886, 0.0444], ["Ge", 0.3789, 0.6269, 0.0397], ["Si", 0.6221, 0.3798, 0.0447], ["Ge", 0.8891, 0.1277, 0.0427], ["Si", 0.6115, 0.8817, 0.0447], ["Ge", 0.8902, 0.6456, 0.0388], ["Si", 0.0442, 0.2281, 0.0004], ["Ge", 0.2409, 0.0215, 0.9978], ["Si", 0.0431, 0.7543, 0.9945], ["Ge", 0.2154, 0.5147, 0.0016], ["Si", 0.5438, 0.2462, 0.9923], ["Ge", 0.7341, 0.0172, 0.0042], ["Si", 0.5228, 0.7403, 0.9964], ["Ge", 0.7311, 0.5292, 0.0045], ["O", 0.2522, 0.7981, 0.7909], ["O", 0.4348, 0.0495, 0.9212], ["Lu", 0.2599, 0.5245, 0.7214], ["O", 0.0972, 0.3442, 0.8442], ["O", 0.7542, 0.771, 0.4943], ["O", 0.7757, 0.0034, 0.5467], ["Ga", 0.8835, 0.1265, 0.5723], ["Ga", 0.4297, 0.3969, 0.6591], ["Lu", 0.653, 0.9204, 0.718], ["O", 0.6245, 0.6403, 0.9853], ["N", 0.4226, 0.5156, 0.781], ["O", 0.2948, 0.6309, 0.614], ["O", 0.1127, 0.1029, 0.4507], ["Lu", 0.9544, 0.9715, 0.6901], ["Lu", 0.7874, 0.4649, 0.7815], ["O", 0.5038, 0.312, 0.9488], ["Lu", 0.7565, 0.4137, 0.5015], ["Ga", 0.8137, 0.8377, 0.917], ["O", 0.2527, 0.4297, 0.9553], ["Ga", 0.5406, 0.7425, 0.8872], ["N", 0.8955, 0.9261, 0.8749], ["N", 0.6107, 0.3716, 0.8154], ["Ga", 0.5537, 0.537, 0.8269], ["O", 0.2797, 0.6019, 0.8719], ["N", 0.1373, 0.6428, 0.9805], ["Lu", 0.6332, 0.6665, 0.5391], ["N", 0.8767, 0.3337, 0.6696], ["O", 0.9276, 0.5667, 0.8158], ["Lu", 0.4253, 0.1072, 0.6348], ["O", 0.533, 0.0404, 0.5758], ["Lu", 0.8895, 0.7324, 0.6173], ["O", 0.981, 0.0441, 0.7691], ["O", 0.6825, 0.6235, 0.8051], ["O", 0.6636, 0.1606, 0.9818], ["Lu", 0.6555, 0.2291, 0.6905], ["O", 0.7899, 0.8578, 0.6672], ["Ga", 0.8386, 0.0794, 0.8749], ["O", 0.7825, 0.2364, 0.4813], ["Ga", 0.9671, 0.4545, 0.8554], ["N", 0.1414, 0.1382, 0.9735], ["Lu", 0.0962, 0.9387, 0.5863], ["N", 0.0596, 0.1639, 0.6965], ["Lu", 0.3879, 0.9185, 0.5518], ["O", 0.9285, 0.4792, 0.4819], ["Ga", 0.1537, 0.7538, 0.6834], ["N", 0.4581, 0.7967, 0.8388], ["Lu", 0.3778, 0.3977, 0.5213], ["N", 0.9381, 0.0609, 0.6251], ["N", 0.0564, 0.3121, 0.5979], ["Lu", 0.1126, 0.6674, 0.9085], ["Ga", 0.0008, 0.2154, 0.6428], ["O", 0.2478, 0.2612, 0.4949], ["O", 0.7745, 0.9163, 0.9655], ["N", 0.51, 0.5452, 0.6567], ["O", 0.9432, 0.926, 0.4705], ["O", 0.4805, 0.9352, 0.7573], ["Lu", 0.8885, 0.4203, 0.5981], ["N", 0.7881, 0.0982, 0.7215], ["Lu", 0.3922, 0.1104, 0.7589], ["Ga", 0.9289, 0.4926, 0.6857], ["Ga", 0.415, 0.6919, 0.6513], ["O", 0.9239, 0.7996, 0.787], ["Ga", 0.9125, 0.2308, 0.7199], ["O", 0.4719, 0.7884, 0.9506], ["O", 0.2156, 0.8119, 0.5529], ["O", 0.4817, 0.0915, 0.8243], ["Ga", 0.538, 0.9363, 0.8164], ["O", 0.557, 0.3132, 0.5269], ["Lu", 0.4849, 0.1816, 0.8832], ["Lu", 0.6432, 0.1415, 0.5293], ["Lu", 0.1902, 0.4578, 0.6098], ["O", 0.7241, 0.7665, 0.5853], ["Ga", 0.8151, 0.051, 0.7783], ["Ga", 0.7221, 0.2833, 0.8442], ["Lu", 0.1267, 0.313, 0.9137], ["O", 0.4449, 0.9824, 0.4882], ["O", 0.1005, 0.7928, 0.8562], ["N", 0.5646, 0.5704, 0.8881], ["Ga", 0.7351, 0.5408, 0.9004], ["O", 0.4918, 0.5288, 0.5573], ["O", 0.2463, 0.5452, 0.5361], ["Lu", 0.4208, 0.7476, 0.759], ["O", 0.8381, 0.6737, 0.8988], ["Ga", 0.5277, 0.3831, 0.7634], ["Lu", 0.7981, 0.7621, 0.8315], ["Lu", 0.0703, 0.2004, 0.7989], ["Lu", 0.1755, 0.2026, 0.5565], ["O", 0.3273, 0.1075, 0.6932], ["Ga", 0.3634, 0.6434, 0.5617], ["O", 0.103, 0.6287, 0.4611], ["N", 0.5295, 0.276, 0.6389], ["O", 0.6912, 0.1772, 0.891], ["O", 0.0285, 0.0809, 0.545], ["Lu", 0.8178, 0.2867, 0.9331], ["O", 0.9547, 0.1775, 0.9021], ["O", 0.2361, 0.2325, 0.7651], ["N", 0.3106, 0.7097, 0.6998], ["O", 0.3421, 0.3332, 0.8769], ["O", 0.0681, 0.8295, 0.7255], ["N", 0.6348, 0.5773, 0.4643], ["Lu", 0.6708, 0.5919, 0.6922], ["O", 0.0192, 0.5743, 0.5876], ["O", 0.0088, 0.8152, 0.949], ["Ga", 0.2147, 0.2297, 0.7026], ["O", 0.308, 0.3306, 0.58], ["O", 0.4703, 0.8304, 0.6208], ["Lu", 0.0101, 0.6493, 0.7601], ["O", 0.0519, 0.49, 0.9037], ["O", 0.6159, 0.1052, 0.4538], ["O", 0.6696, 0.8399, 0.8841], ["N", 0.267, 0.3777, 0.6756], ["O", 0.8544, 0.5724, 0.7301], ["O", 0.5847, 0.7416, 0.7183], ["O", 0.1296, 0.0523, 0.8393], ["O", 0.8254, 0.5691, 0.6454], ["O", 0.058, 0.8273, 0.6422], ["Lu", 0.262, 0.46, 0.8245], ["O", 0.4604, 0.7514, 0.5339], ["Lu", 0.6452, 0.9181, 0.6148], ["Ga", 0.8589, 0.8859, 0.5187], ["O", 0.5138, 0.236, 0.7371], ["O", 0.7018, 0.928, 0.7933], ["Lu", 0.4078, 0.4631, 0.9174], ["O", 0.1564, 0.5287, 0.7757], ["N", 0.7762, 0.2644, 0.5681], ["O", 0.9638, 0.8101, 0.555], ["O", 0.078, 0.5803, 0.6914], ["O", 0.821, 0.1592, 0.823], ["O", 0.9248, 0.3213, 0.7685], ["Lu", 0.0822, 0.9615, 0.8952], ["Ga", 0.3588, 0.9215, 0.9423], ["N", 0.8138, 0.4014, 0.8744], ["O", 0.744, 0.5105, 0.5581], ["O", 0.265, 0.0503, 0.5873], ["O", 0.4184, 0.4327, 0.4571], ["Ga", 0.2869, 0.7765, 0.8489], ["O", 0.255, 0.8467, 0.9059], ["O", 0.9843, 0.3216, 0.9671], ["Lu", 0.6014, 0.3883, 0.5872], ["Lu", 0.0841, 0.8976, 0.7957], ["Lu", 0.0963, 0.6679, 0.5352], ["O", 0.6599, 0.4223, 0.7268], ["O", 0.7548, 0.4629, 0.9544], ["O", 0.5845, 0.037, 0.6684]]}, "definitions": "The barrier for holes is the channel's valence edge less the insulator's, and that for electrons is the insulator's conduction edge less the channel's. By our own rule, the glass's valence edge passes over one filled level for every 20 anions, which in oxides usually puts it 0.2 to 0.7 eV under the highest, and with nitrogen can put it further. Its conduction edge passes over up to as many empty levels that are spread over fewer than ten atoms.", "run_times": ["r²SCAN and HSE06 on the channel's crystal in our DFT code (8 atoms): 40 s on 16 vCPUs (AMD EPYC).", "melt, quench and vibrations of the glass with PET-MAD, 6 runs (111 atoms): 1,214 to 3,063 s each on 4 vCPUs (AMD EPYC, Intel Xeon).", "r²SCAN relaxation of the glass in our DFT code, 6 runs (111 atoms): 275 to 1,348 s each on 16 vCPUs (AMD EPYC, Intel Xeon).", "levels of the glass in our DFT code, once with HSE06 and twice with dielectric-dependent PBE0, 6 runs (111 atoms): 547 to 799 s each on 16 vCPUs (AMD EPYC).", "melt and quench of the insulator on the channel with PET-MAD, 10 runs (232 atoms): 515 to 1,871 s each on 16 vCPUs (AMD EPYC, Intel Xeon).", "r²SCAN relaxation of the stack in our DFT code, 10 runs (232 atoms): 303 to 529 s each on 16 vCPUs (AMD EPYC)."]}